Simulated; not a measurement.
{"formula": "Hf5NiSn3", "space_group": "P6_3/mcm", "property": "surface energy and work function", "of": {"face": "(0 0 0 1)", "terminations": ["Hf3Sn3, with Hf2Ni at 1.45 Å beneath it as cut", "Hf2Ni, with Hf3Sn3 at 1.45 Å beneath it as cut"]}, "method": {"name": "r²SCAN on a slab", "program": "dft", "known_error": "In our r²SCAN tests, work functions were 0.2 eV too low on average and up to 0.7 (37 faces of 16 crystals), and five elements' mean surface energies within 21% of measurement; compounds' are untested."}, "notes": ["The slab has no spin, so any moment that Ni would take up at the face is left out.", "The surface stress is rough: in our test on one face of a metal, it went from 0.8 to 1.9 N/m with the mesh and the thickness.", "The cut breaks 22.2 Hf–Hf (2.89 to 3.60 Å), 19.0 Hf–Sn (3.00 to 3.13 Å), 4.7 Hf–Ni (2.59 Å), 4.7 Sn–Sn (3.42 Å) and 1.6 Ni–Ni (2.89 Å) bonds per nm², for the two new faces together.", "The slab's two sides differ, so its energy and stress are their means, and any pair of numbers is in the order of the terminations.", "The slab is bare and stoichiometric. A learned potential (PET-OMat) chose its cut and starting positions, from which r²SCAN relaxed it, with its middle held. A reconstruction may have been missed, and no other thickness was tried.", "The values leave out spin–orbit coupling."], "values": {"mean_surface_energy_J_per_m2": 1.64, "work_function_eV": [4.33, 3.22], "mean_tensile_surface_stress_averaged_over_directions_N_per_m": 1.2, "outer_atoms_move_out_from_slab_middle_A": [{"Hf": -0.22, "Sn": 0.15}, {"Hf": -0.17, "Ni": -0.46}]}, "structure": {"cell": {"a": 8.541, "c": 5.779}, "sites": [["Hf", "4d", "1/3", "2/3", 0], ["Hf", "6g", 0.252, 0, 0.25], ["Ni", "2b", 0, 0, 0], ["Sn", "6g", 0.6068, 0, 0.25]], "relaxed_in": "r²SCAN", "starting_structure": "a calculated one from the Materials Project", "slab": {"atoms": 36, "thickness_A": 11.6, "surface_cell": {"a": 8.54, "b": 8.54, "gamma": 120.0}}}, "ground_state": {"method": "r²SCAN", "program": "dft", "energy_above_hull_meV_per_atom": 42, "magnetic_order": "none"}, "notes_on_the_results": {"notes": ["Another cut of this face gives 1.57 J/m²."]}, "run_times": {"this_property": ["The learned potential PET-OMat, first guess at the structure, which DFT may not use (18 atoms): 8 s on 4 vCPUs (Intel Xeon).", "The learned potential PET-OMat, screening and relaxations of candidate slabs, 3 runs (at most 112 atoms): from 52 s (1 face) to 6.8 min (12 faces) on 16 vCPUs (AMD EPYC), summing to 10 min.", "r²SCAN relaxation in a fixed cell (36 atoms, 35 k-points, cell with vacuum, 7 steps): 3.3 min on 4 vCPUs (Intel Xeon 6975P-C).", "r²SCAN relaxation in a fixed cell, 3 runs (cell with vacuum): from 93 s (36 atoms, 25 k-points, 6 steps) to 18 min (54 atoms, 20 k-points, 12 steps) on 16 vCPUs (Intel Xeon), summing to 27 min.", "r²SCAN relaxation in a fixed cell (108 atoms, 12 k-points, cell with vacuum, 10 steps): 30 s on one H100 GPU.", "r²SCAN single point, 3 runs: from 2.3 min (36 atoms, 70 k-points, cell with vacuum) to 4.7 min (36 atoms, 336 k-points) on 4 vCPUs, summing to 11 min.", "r²SCAN single point, 6 runs: from 34 s (18 atoms, 588 k-points) to 11 min (54 atoms, 42 k-points, cell with vacuum) on 16 vCPUs, summing to 21 min.", "r²SCAN single point (108 atoms, 24 k-points, cell with vacuum): 17 s on one H100 GPU.", "Together these used 17 vCPU-hours and 47 s of an H100.", "These runs were for 5 cuts of its faces together."]}}